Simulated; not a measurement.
{"formula": "TiAl3", "space_group": "I4/mmm", "property": "relaxed structure and ground state", "method": {"name": "r²SCAN+D3", "program": "dft", "in_general": "The crystal is relaxed with density functional theory in a plane-wave PAW code, using r²SCAN+D3, with spin. That is r²SCAN, a meta-GGA functional, with the D3(BJ) correction for dispersion forces. DFT starts from a learned potential's guess (PET-MAD or PET-OMat) where that lies near the starting structure, and from the starting structure too where the guess goes far. A few collinear magnetic orders are tried wherever a moment survives, and the relaxation keeps the starting symmetry unless such an order lowers it. All this is at 0 K, for perfectly ordered crystals, without zero-point energy, spin–orbit coupling or a Hubbard U. D3 adds an attraction between pairs of atoms, whose strength goes by their elements and their numbers of neighbours. It is used with Becke–Johnson damping and without its three-body term. D4 has one, but its pair terms differ too, since they depend on charges and have other fitted numbers. In the binding between layers, chains or molecules, that difference outweighed the triples in about half of 38 crystals that we compared. For some elements the pairs' strength can change abruptly with the number of neighbours, which put steps of up to 75 meV per atom in the energies of their measured crystals as we scaled the cells. Such steps turned up with Cr, Mn, Fe, Co, Ni, Ge, Mo, Tc, Ru, Pd, In, Sn, W, Re, Tl and Pb, though seldom with some of them."}, "structure": {"cell": {"a": 3.801, "c": 8.508}, "sites": [["Ti", "2a", 0, 0, 0], ["Al", "2b", 0, 0, 0.5], ["Al", "4d", 0, 0.5, 0.25]], "relaxed_in": "r²SCAN+D3", "starting_structure": "a calculated one from the Materials Project", "before_relaxation": {"space_group": "I4/mmm", "cell": {"a": 3.822, "c": 8.561}, "sites": [["Ti", "2a", 0, 0, 0], ["Al", "2b", 0, 0, 0.5], ["Al", "4d", 0, 0.5, 0.25]]}}, "values": {"volume_Å3_per_atom": 15.37, "density_g_per_cm3": 3.48, "formation_energy_eV_per_atom": -0.435, "band_gap_eV": 0.0, "magnetic_order": "none"}, "notes_on_the_results": {"notes": ["Relaxed TiAl₃: space group I4/mmm, 4 atoms in the primitive cell, 15.37 Å³ per atom, 3.48 g/cm³", "Neighbours: Ti has 12 Al (4 at 2.69 and 8 at 2.85 Å) [cuboctahedron]. Al1 has 4 Ti at 2.69 Å and 8 Al at 2.85 Å [cuboctahedron]. Al2 has 8 Al (4 at 2.69 and 4 at 2.85 Å) and 4 Ti at 2.85 Å [cuboctahedron]. The shortest Ti–Ti distance is 3.80 Å.", "Formation energy: −0.435 eV per atom, from ω-Ti (space group P6/mmm; r²SCAN+D3 puts this form 22 meV per atom lower than hcp Ti) and fcc Al (space group Fm-3m).", "Magnetism: no moments. No lower state came from starting with parallel or opposed spins.", "Band gap (r²SCAN+D3): none, so it is a metal. The density of states at the Fermi level, averaged over about 0.1 eV, is 0.39 per eV per atom."]}, "run_times": {"this_calculation": ["r²SCAN+D3 single point, 7 runs: from 3 s (4 atoms, 512 k-points, light settings) to 7 s (8 atoms, 256 k-points, spin-polarised, light settings) on 4 vCPUs (AMD EPYC), summing to 33 s.", "r²SCAN+D3 relaxation (4 atoms, 600 k-points, 5 steps): 5 s on 4 vCPUs (AMD EPYC).", "r²SCAN+D3 relaxation (4 atoms, 3,888 k-points, 5 steps): 7 s on 16 vCPUs (AMD EPYC).", "r²SCAN+D3 single point with band energies (4 atoms, 800 k-points, bands at 301 k-points): 5 s on 4 vCPUs (AMD EPYC).", "s-dftd3, D3 dispersion energies at several volumes (4 atoms): 1 s on 4 vCPUs (Intel Xeon).", "Together these used 4.8 vCPU-minutes."]}}